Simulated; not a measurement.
{"formula": "NiTeF2", "space_group": "R-3m", "property": "Bader charges", "method": {"name": "r²SCAN+U+rVV10 (U = 2.4 eV on Ni), with Bader's analysis of the density", "program": "our DFT code", "known_error": "In our tests on over 100 crystals, our DFT code's and VASP's mean charges of an element differed by 0.01 e in the median, and by about 0.3 e at most, in perchlorates, where our DFT code's match a calculation with all the electrons."}, "notes": ["A Bader charge is not an oxidation state: in a salt it's usually smaller, and in an alloy it also counts how the atoms share the space.", "Our own script averages the atoms' charges, and gives any maximum of the density on a bond between two like atoms of a non-metal or metalloid to those atoms.", "Electrons between the atoms, as in an electride, count as an atom's unless the density has a maximum there.", "The values leave out spin–orbit coupling.", "The remaining notes are on the crystal's structure and ground state.", "r²SCAN+U+rVV10 can choose the wrong magnetic order, or give one to a crystal that really has none."], "caution": "The crystal's structure or ground state is in some doubt; see the notes after the results.", "values": {"mean_charges_e": {"Ni": 1.48, "Te": 0.02, "F": -0.75}, "mean_basin_volumes_Å3": {"Ni": 9.5, "Te": 36.1, "F": 14.4}}, "structure": {"cell": {"a": 3.098, "c": 26.896}, "sites": [["Ni", "3a", 0, 0, 0], ["Te", "3b", 0, 0, 0.5], ["F", "6c", 0, 0, 0.3687]], "relaxed_in": "r²SCAN+U+rVV10 (U = 2.4 eV on Ni)", "starting_structure": "a calculated one from the Alexandria database"}, "ground_state": {"method": "r²SCAN+U+rVV10", "program": "our DFT code", "energy_above_hull_meV_per_atom": 240, "magnetic_order": "ferromagnetic", "kind_of_order_is_decided_in_this_method": false}, "notes_on_the_results": {"notes": ["The remaining notes are on the crystal's structure and ground state.", "The magnetic order is undecided, since the lowest states are too close to rank with confidence.", "The crystal comes out as a metal with its U, which suits insulators: a U favours moments, and an order of charges or orbitals that would open a gap can be missed."]}, "run_times": {"this_property": ["Our DFT code, r²SCAN+U+rVV10 single point with Bader charges (4 atoms, 6,272 k-points, spin-polarised): 42 s on 16 vCPUs (AMD EPYC)."]}}